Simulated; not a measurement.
{"formula": "Na2SrGeS4", "space_group": "R3c", "property": "an insulator's optical gap, which is its quasiparticle gap less the exciton's binding", "method": {"name": "G₀W₀ with the Bethe–Salpeter equation, starting from the crystal as relaxed in r²SCAN", "program": "dft", "as_run": ["Optical gap by G₀W₀ and the Bethe–Salpeter equation, in the DFT code, from r²SCAN's states on its structure from r²SCAN. Spin–orbit coupling, phonons and the ions' screening are left out."], "by_quantity": ["optical gap: G₀W₀ and the Bethe–Salpeter equation, for the lowest exciton, which may be dark or indirect"], "in_general": "The lowest singlet exciton's binding energy is taken off G₀W₀'s gap from r²SCAN, which copper can make 1 eV too low. Spin–orbit coupling, phonons and the ions' screening are left out. The result missed 45 measured optical gaps above 3 eV by 0.4 eV on average, against HSE06's 0.8. It was 0.3 eV too high in d⁰ and f⁰ oxides under 5 eV, probably partly because our basis is incomplete, and averaged 0.3 too low above 5 eV. The DFT code calculates the quasiparticle levels and solves the equation. Our own scripts extrapolate both in k-points and basis, subtract the binding from the gap, and use the Wannier–Mott formula for an exciton that is too wide.", "caveats": ["No parameter was fitted to measurement, but r²SCAN is G₀W₀'s usual start here because it came nearest to measured gaps in tests, which may have included this crystal."]}, "notes": ["Optical gap by G₀W₀ and the Bethe–Salpeter equation, in the DFT code, from r²SCAN's states on its structure from r²SCAN. Spin–orbit coupling, phonons and the ions' screening are left out."], "caution": "Some of these results are doubtful; see the notes after them.", "structure": {"cell": {"a": 23.673, "c": 6.948}, "sites": [["Na", "18b", 0.0064, 0.4648, 0], ["Na", "18b", 0.0673, 0.358, 0.8134], ["Sr", "18b", 0.145, 0.0103, 0.2739], ["Ge", "18b", -0.0003, 0.191, 0.7778], ["S", "18b", 0.002, 0.2532, 0.5322], ["S", "18b", 0.0082, 0.1064, 0.6821], ["S", "18b", 0.0741, 0.2534, 0.9915], ["S", "18b", 0.1852, 0.4258, 0.6112]], "relaxed_in": "r²SCAN", "starting_structure": "a measured one from the Crystallography Open Database"}, "values": {"optical_gap_by_G₀W₀_and_the_Bethe–Salpeter_equation_in_eV": 3.99, "energy_of_the_lowest_direct_exciton_by_G₀W₀_and_the_Bethe–Salpeter_equation_in_eV": 3.99, "excess_of_the_least_direct_gap_over_the_band_gap_by_G₀W₀_before_the_exciton_in_eV": 0, "binding_energy_of_the_exciton_that_the_optical_gap_counts_in_eV": 0.69, "band_gap_by_G₀W₀_before_the_exciton_in_eV": 4.68, "is_found_to_have_a_dark_or_weak_lowest_exciton_with_no_bright_line_within_0.4_eV_(counted_as_no_if_its_brightness_isn't_calculated)": false}, "notes_on_the_results": {"notes": ["Band gap by G₀W₀: 4.68 eV, direct, at Γ. Other k-points, in another valley or along a flat band, lie so near an edge in energy that whether the gap is direct is too close to tell. Taken at face value, the valence band is 0.04 eV lower at the zone-boundary point k = (0.5, 0.5, 0) than at Γ. Here k is in the reciprocal axes of the conventional cell.", "On r²SCAN's bands, all moved by one shift, the equation binds the lowest singlet exciton by 0.76 eV below the least direct gap, with an electronic permittivity of 3.67 in the random-phase approximation, after numerical corrections to the 0.73 and 0.73 eV that meshes of 7 and 20 k-points give. On G₀W₀'s own levels, by a run on a coarse mesh, that becomes 0.69 eV.", "The lowest singlet (2 states alike) is dark, with an oscillator strength of only about 0.0003 per nm³. It sets the optical gap all the same, since it can still absorb a little, by itself or with a phonon. The first bright line lies about 336 meV above it.", "Optical gap: 3.99 eV, with a numerical error of about 0.07 eV."], "on_the_method": {"uncertainty_of_the_calculation": {"optical gap": "0.07 eV"}}}, "run_times": {"this_calculation": ["G₀W₀@r²SCAN quasiparticle energies with their ground state, 2 runs (48 atoms, 2 k-points): 1.9 min (2,750 bands, 100 eV screening cutoff) and 4.7 min (2,944 bands, 105 eV screening cutoff) on 16 vCPUs (Intel Xeon).", "G₀W₀@r²SCAN quasiparticle energies with their ground state, 3 runs (48 atoms): from 4.1 min (5 k-points, 2,750 bands, 100 eV screening cutoff) to 23 min (2 k-points, 10,899 bands, 260 eV screening cutoff) on 60 vCPUs, summing to 32 min.", "r²SCAN single point with band energies (48 atoms, 8 k-points, bands at 2 k-points): 36 s on 4 vCPUs (AMD EPYC).", "r²SCAN single point with band energies, 2 runs (48 atoms, 54 k-points): 33 s (bands at 6 k-points) and 4.7 min (bands at 53 k-points) on 16 vCPUs.", "r²SCAN DFPT permittivity and Born charges with their ground state (48 atoms, 16 k-points, 96-point k-mesh for the field's response in a reduced basis): 30 min on 32 vCPUs (Intel Xeon).", "BSE@r²SCAN singlet and triplet excitons with their ground state and RPA screening, 3 runs (48 atoms, 48 valence and 11 conduction bands, 903 empty bands in the screening, 50 eV screening cutoff): from 5.5 min (7 k-points) to 33 min (20 k-points) on 16 vCPUs (AMD EPYC), summing to 44 min.", "BSE@r²SCAN singlet and triplet excitons with their ground state and RPA screening (48 atoms, 7 k-points, 72 valence and 43 conduction bands, 2,946 empty bands in the screening, 110 eV screening cutoff): 42 min on 32 vCPUs (Intel Xeon).", "BSE@G₀W₀@r²SCAN singlet exciton with its quasiparticle energies and ground state (48 atoms, 7 k-points, 48 valence and 11 conduction bands, 2,552 empty bands in the screening, 100 eV screening cutoff): 2.7 h on 16 vCPUs (AMD EPYC).", "Together these used 130 vCPU-hours."]}}